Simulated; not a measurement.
{"material": "amorphous Al₅₅Hf₄₀Sr₅ oxide", "family": "amorphous high-κ oxides", "design": {"base": "Al", "second": "Hf", "second_percent": 40, "third": "Sr", "third_percent": 5, "fourth": null, "fourth_percent": 0, "nitrogen": 0}, "nominal_atomic_percent": {"Al": 20.56, "Hf": 14.95, "O": 62.62, "Sr": 1.87}, "method": "One cell of this glass, which learned potentials quenched from the melt and DFT then relaxed. One cell's values scatter about the glass's. Springs kept the hot anions from pairing. So fast a quench leaves more disorder than a real glass has, and the composition may really crystallise or unmix. VASP then calculated the cells in r²SCAN+rVV10 at one k-point, without spin. A cell counts as relaxed if no force is over 0.15 eV/Å. A learned potential proposes how the ions follow a strain or a field, and directions in which it slides are pinned. That can leave one cell's modulus a fifth too high. The moduli are Voigt's averages, an upper bound. Neighbours are counted within 1.32 times the cation's usual distance to its three nearest anions, and their means are over the cations. The mean bond length averages each kind of bond's median. The formation energy is from the elements' crystals and molecules, whose runs had their own cutoff and k-meshes, with no correction. The electrons' responses are plain r²SCAN's. The spectrum is of independent electrons on a finer mesh, with the empty bands raised by HSE06's shift. Tauc's line is fitted where α is 30,000 to 200,000 per cm, and no gap is given where it ends well below the cells' lowest transitions. The index is at 633 nm, from ε∞ in a finite field, with that spectrum's dispersion.", "check_against_measurements": {"summary": "Against measurements on dense films and bulk glasses of oxides and oxynitrides, this method's mean error, and its root-mean-square error in a change, were: density 1% low and 5% (45 cases); Young's modulus 18% low and 21% (29 cases); index 1% high and 3% (34 cases); dielectric constant κ 3% low and 37% (76 cases); Tauc gap 13% low and 23% (31 cases, and 1 with no value). Over amorphous materials of all sorts, they were 1% high and 2% for 50 bond lengths, and 1% high and 13% for 53 coordination numbers. No formation energy or thermal conductivity was compared.", "properties": {"density": {"bar": "met", "least_change_taken_as_resolved": "12%"}, "Young's modulus": {"bar": "missed, with an error in a change of 21% (23% among films), against a bar of 11% and 64% for predicting no change", "least_change_taken_as_resolved": "26%"}, "refractive index": {"bar": "missed, with an error in a change of 4.1% among films, against a bar of 3.5% and 19% for predicting no change", "least_change_taken_as_resolved": "7%"}, "dielectric constant κ": {"bar": "missed, with an error in a change of 37% (45% among films), against a bar of 15% and 90% for predicting no change", "least_change_taken_as_resolved": "57%"}, "Tauc gap": {"bar": "missed, with an error in a change of 23%, against a bar of 9% and 39% for predicting no change", "least_change_taken_as_resolved": "26%"}, "mean bond length": {"bar": "missed, with an error in a change of 2.7% among films, against a bar of 2% and 22% for predicting no change", "least_change_taken_as_resolved": "4%"}, "mean coordination number": {"bar": "missed, with an error in a change of 13% (15% among films), against a bar of 10% and 69% for predicting no change", "least_change_taken_as_resolved": "17%"}}}, "atoms_in_the_cell": {"Al": 22, "Hf": 15, "O": 64, "Sr": 1}, "density_g_per_cm3": 6.029, "youngs_modulus_gpa": 133.974, "mean_coordination": 5.237, "mean_bond_length_angstrom": 1.972, "formation_energy_ev_per_atom": -3.435, "bulk_modulus_gpa": 124.454, "shear_modulus_gpa": 50.725, "failures": [], "structure_from_the_learned_potential": {"cubic_cell_side_angstrom": 10.653, "positions_angstrom": {"Al": [[7.595, 6.912, 2.753], [0.604, 1.933, 0.25], [0.527, 5.92, 7.332], [6.928, 10.388, 8.139], [4.707, 3.502, 4.224], [3.997, 3.788, 0.675], [5.185, 4.553, 7.257], [2.431, 3.329, 8.374], [4.026, 9.927, 7.6], [3.284, 7.606, 9.511], [1.317, 8.821, 7.479], [5.008, 1.991, 9.116], [8.258, 7.669, 5.372], [5.167, 6.609, 1.825], [5.132, 1.507, 1.901], [2.843, 1.476, 5.631], [8.304, 1.872, 9.283], [1.326, 5.021, 10.207], [9.71, 8.834, 2.362], [3.263, 10.619, 10.53], [1.119, 10.56, 2.154], [10.383, 9.929, 5.244]], "Hf": [[6.426, 10.023, 4.525], [6.556, 9.798, 0.949], [1.72, 2.89, 2.861], [9.871, 5.052, 1.663], [8.322, 1.511, 6.179], [9.565, 4.688, 5.178], [6.187, 7.176, 8.397], [2.839, 8.922, 4.495], [0.166, 1.327, 7.983], [5.163, 6.695, 5.265], [1.805, 5.913, 3.908], [1.964, 7.801, 1.456], [6.918, 3.657, 1.258], [8.776, 1.209, 2.429], [8.523, 4.969, 8.87]], "O": [[3.453, 2.513, 1.841], [1.247, 9.199, 5.765], [5.982, 6.305, 3.443], [5.596, 9.184, 7.849], [0.403, 7.481, 8.003], [7.908, 3.447, 10.12], [6.596, 1.436, 8.728], [0.823, 3.598, 0.958], [8.663, 0.305, 8.057], [8.495, 9.923, 1.629], [10.226, 0.901, 5.972], [4.269, 3.236, 8.036], [6.702, 0.259, 6.34], [4.909, 7.128, 9.88], [4.903, 8.72, 4.77], [10.384, 10.049, 3.481], [7.643, 8.497, 3.89], [0.761, 10.177, 8.399], [8.792, 3.227, 2.143], [0.156, 1.459, 2.074], [6.641, 4.935, 8.147], [8.274, 3.269, 5.318], [5.755, 2.968, 2.862], [3.39, 10.467, 6.06], [2.003, 6.685, 10.289], [5.647, 0.094, 2.933], [2.904, 4.15, 10.083], [5.308, 4.599, 5.484], [1.867, 0.688, 0.626], [4.643, 6.248, 7.297], [9.768, 1.313, 10.147], [1.306, 2.316, 9.312], [4.803, 0.209, 0.66], [1.885, 2.229, 6.953], [0.37, 9.143, 1.193], [0.209, 4.279, 3.577], [1.097, 5.939, 1.884], [7.164, 9.573, 9.766], [1.283, 7.804, 3.526], [3.154, 6.934, 5.065], [5.173, 4.992, 1.147], [4.346, 2.121, 5.142], [2.995, 8.922, 10.651], [2.59, 9.74, 2.694], [10.123, 5.278, 10.293], [1.401, 4.802, 8.316], [6.414, 7.877, 1.536], [3.874, 0.566, 8.891], [2.989, 8.532, 7.995], [9.254, 8.875, 6.014], [8.594, 6.187, 4.432], [9.123, 2.723, 7.876], [9.308, 7.175, 2.151], [8.028, 6.877, 9.154], [7.792, 5.42, 1.647], [9.497, 5.323, 7.13], [3.05, 4.257, 3.739], [5.235, 2.707, 0.057], [1.841, 1.443, 4.146], [6.838, 7.306, 6.313], [8.066, 0.77, 4.224], [3.575, 7.05, 2.328], [7.099, 1.394, 1.263], [0.799, 5.634, 5.626]], "Sr": [[9.583, 8.905, 9.593]]}}, "structure_relaxed_by_dft": {"cubic_cell_side_angstrom": 10.647, "positions_angstrom": {"Al": [[7.597, 6.909, 2.752], [0.602, 1.924, 0.256], [0.535, 5.91, 7.316], [6.932, 10.381, 8.135], [4.7, 3.497, 4.215], [3.997, 3.79, 0.689], [5.171, 4.552, 7.252], [2.424, 3.317, 8.372], [4.025, 9.927, 7.597], [3.285, 7.598, 9.493], [1.312, 8.821, 7.477], [4.998, 1.99, 9.123], [8.257, 7.671, 5.367], [5.158, 6.611, 1.843], [5.125, 1.502, 1.895], [2.824, 1.468, 5.622], [8.283, 1.867, 9.295], [1.33, 5.018, 10.203], [9.714, 8.832, 2.375], [3.26, 10.612, 10.524], [1.135, 10.566, 2.175], [10.377, 9.944, 5.247]], "Hf": [[6.436, 10.024, 4.517], [6.561, 9.798, 0.94], [1.713, 2.888, 2.855], [9.866, 5.052, 1.654], [8.307, 1.517, 6.178], [9.572, 4.694, 5.163], [6.2, 7.168, 8.394], [2.842, 8.92, 4.501], [0.144, 1.325, 7.992], [5.154, 6.701, 5.27], [1.814, 5.916, 3.885], [1.968, 7.807, 1.449], [6.913, 3.657, 1.265], [8.776, 1.206, 2.421], [8.527, 4.932, 8.848]], "O": [[3.454, 2.499, 1.846], [1.239, 9.204, 5.765], [5.985, 6.311, 3.452], [5.592, 9.183, 7.857], [0.406, 7.469, 7.99], [7.891, 3.441, 10.119], [6.583, 1.425, 8.738], [0.823, 3.587, 0.967], [8.66, 0.328, 8.051], [8.494, 9.913, 1.63], [10.218, 0.916, 5.975], [4.26, 3.233, 8.038], [6.696, 0.254, 6.339], [4.907, 7.117, 9.869], [4.907, 8.727, 4.778], [10.375, 10.058, 3.486], [7.65, 8.494, 3.875], [0.746, 10.168, 8.403], [8.79, 3.224, 2.145], [0.153, 1.456, 2.07], [6.644, 4.926, 8.122], [8.275, 3.281, 5.322], [5.753, 2.958, 2.861], [3.377, 10.461, 6.061], [2.0, 6.688, 10.279], [5.654, 0.087, 2.918], [2.899, 4.136, 10.088], [5.28, 4.599, 5.476], [1.87, 0.684, 0.632], [4.641, 6.253, 7.294], [9.754, 1.319, 10.151], [1.294, 2.312, 9.312], [4.811, 0.212, 0.638], [1.873, 2.222, 6.948], [0.383, 9.15, 1.206], [0.22, 4.287, 3.558], [1.1, 5.939, 1.861], [7.182, 9.55, 9.749], [1.272, 7.807, 3.517], [3.147, 6.941, 5.065], [5.171, 4.994, 1.164], [4.325, 2.111, 5.12], [3.008, 8.912, 10.644], [2.605, 9.731, 2.695], [10.12, 5.255, 10.276], [1.404, 4.795, 8.308], [6.403, 7.88, 1.539], [3.858, 0.571, 8.887], [2.985, 8.534, 7.987], [9.23, 8.901, 6.006], [8.601, 6.198, 4.419], [9.104, 2.741, 7.891], [9.31, 7.178, 2.126], [8.038, 6.851, 9.145], [7.79, 5.422, 1.654], [9.501, 5.318, 7.112], [3.058, 4.256, 3.715], [5.235, 2.709, 0.07], [1.816, 1.424, 4.136], [6.84, 7.311, 6.312], [8.063, 0.777, 4.223], [3.561, 7.036, 2.361], [7.105, 1.386, 1.25], [0.816, 5.617, 5.616]], "Sr": [[9.594, 8.85, 9.623]]}}, "run_times": ["melt and quench on the learned potential PET-MAD-S 1.6 (with VASP's single points, to correct its pressure), 6 runs (99 to 104 atoms): 2,750 to 7,902 s each on 4 vCPUs (AMD EPYC, Intel Xeon).", "r²SCAN+rVV10 relaxation in VASP, 6 runs (99 to 104 atoms): 269 to 944 s each on 16 vCPUs (AMD EPYC, Intel Xeon).", "r²SCAN response to a field in VASP, 4 runs (99 to 104 atoms): 1,015 to 1,856 s each on 16 vCPUs (AMD EPYC, Intel Xeon).", "r²SCAN+rVV10 force constants in VASP, 4 runs (99 to 104 atoms): 782 to 1,165 s each on 16 vCPUs (AMD EPYC).", "r²SCAN+rVV10 elastic constants in VASP, 6 runs (99 to 104 atoms): 1,136 to 4,214 s each on 16 vCPUs (AMD EPYC, Intel Xeon).", "HSE06 levels in VASP, 4 runs (99 to 104 atoms): 150 to 275 s each on 16 vCPUs (AMD EPYC).", "r²SCAN optical spectrum in VASP, 4 runs (99 to 104 atoms): 363 to 706 s each on 16 vCPUs (AMD EPYC, Intel Xeon)."]}